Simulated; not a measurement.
{"formula": "CuZn2AlTe4", "space_group": "I-42m", "property": "refractive index and optical absorption", "method": {"name": "r²SCAN+rVV10 by independent particles, moved to HSE06's gap, without excitons, local fields, phonons or spin–orbit coupling", "program": "dft", "known_error": "In our tests on 54 crystals with direct gaps over 1.2 eV, it missed the refractive index measured below the gap by 3% on average, while Abbe numbers were about a quarter too high, and absorption near the edge was often only half the measured."}, "notes": ["The onsets share the error of HSE06's gap. In our tests on 80 compounds of Cu or Ag, HSE06 missed the measured gap by 0.35 eV on average, and was usually too narrow.", "The remaining notes are on the crystal's structure and ground state.", "r²SCAN+rVV10 puts Cu's and Ag's filled d levels too high, so such a compound's gap is typically 0.6 to 1.1 eV too narrow, and can close.", "With spin–orbit coupling a gap in r²SCAN+rVV10 is usually too narrow, so it needn't be nearer the real one than the gap without."], "caution": "Some of these results are doubtful; see the notes after them.", "values": {"refractive_index_at_long_wavelengths": 2.77, "electronic_permittivity": 7.69, "refractive_index_at_589_nm": 3.08, "birefringence_at_long_wavelengths": 0.006, "birefringence_at_589_nm": 0.001, "abbe_number": null, "onset_of_direct_absorption_at_1_per_μm_eV": 2.34, "onset_above_band_gap_eV": 0.08, "onset_of_direct_absorption_at_10_per_μm_eV": 3.11, "direct_absorption_at_589_nm_per_μm": 0, "efficiency_of_an_ideal_solar_cell_0.5_μm_thick_by_direct_absorption_percent": 15.0}, "structure": {"cell": {"a": 6.048, "c": 12.057}, "sites": [["Cu", "2a", 0, 0, 0], ["Zn", "4d", 0, 0.5, 0.25], ["Al", "2b", 0, 0, 0.5], ["Te", "8i", 0.2457, 0.2457, 0.1226]], "relaxed_in": "r²SCAN+rVV10", "starting_structure": "a calculated one from the Alexandria database"}, "ground_state": {"method": "r²SCAN+rVV10", "program": "dft", "energy_above_hull_meV_per_atom": 0, "magnetic_order": "none"}, "notes_on_the_results": {"notes": ["Every transition is moved up by 0.57 eV, which makes the least direct gap 2.26 eV, as in HSE06. That is also its band gap.", "The transition across r²SCAN+rVV10's least direct gap, at Γ, is allowed: its Kane energy 2|p|²/m is 3.6 eV, as a mean over polarisations (0.00 across c and 11 along c). Another strong transition lies only 0.05 eV higher, and isn't counted.", "The polarisations' onsets lie close together: their spread, from where one reaches 1 per μm to where all do, is 0.05 eV.", "Up to 9 eV, the mean ε₂, smoothed, has a peak of 15 at 5.6 eV.", "The mean index rises by 0.3030 from 656 to 486 nm, for an Abbe number of 6.9, which doesn't count, since the crystal absorbs at or near those wavelengths.", "Sunlight (AM1.5G) offers 9.6 mA/cm² above the band gap of 2.26 eV, of which a film 500 nm thick on a mirror, with no reflection at its front, absorbs 8.3. With only the radiative loss of a perfect absorber with that gap, a film's efficiency would be 15.0%.", "Spin–orbit coupling, which is left out, narrows the least direct gap by 0.25 eV, and may move the onsets by as much. The absorption at 589 nm could then be much stronger."]}, "run_times": {"this_property": ["HSE06 single point with band energies (8 atoms, 75 k-points, bands at 4 k-points): 85 s on 16 vCPUs (Intel Xeon).", "r²SCAN+rVV10 single point with independent-particle optics, 2 runs (8 atoms, 75 k-points): 23 s (1 k-point for the optics, 16 empty bands) and 87 s (40 empty bands) on 4 vCPUs (AMD EPYC).", "Together these used 30 vCPU-minutes."]}}